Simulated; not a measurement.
{"formula": "Sr3Al2Si2", "space_group": "Immm", "property": "Seebeck coefficient against doping and temperature", "of": {"carriers": "electrons"}, "method": {"name": "Boltzmann equation at a constant relaxation time, on HSE06's bands with spin–orbit coupling, as our own script fitted them to its levels and r²SCAN's", "program": "The DFT code and BoltzTraP2 26.3.1", "known_error": "In our tests on five undoped semimetals at 300 K, it had the wrong sign in two, and missed the measured coefficients by 8 to 79 μV/K, while it gave another, Fe₂VAl, a false gap of about 1 eV. In later tests with the DFT code on ScAs and WSi₂, whose bands overlap by over 1 eV, it had the right signs, and missed their small coefficients by up to 7 μV/K. Our only test on a doped crystal whose bands overlap by over 0.1 eV in r²SCAN was Cu₃SbSe₄, which is really a semiconductor, and there it missed measured coefficients by up to 370 μV/K. Our checks add no k-points between the lines that a note describes, so a value can occasionally be off by several times what they show, above all where many bands cross near an edge, as in a supercell."}, "notes": ["Each mass is that of one parabolic band with as many electrons and the same conductivity or Seebeck coefficient. Those are of the electrons alone, and count the undoped crystal's own among them. The Seebeck mass is null where no such band was found.", "The values without an axis are for grains of all orientations side by side.", "While one sign of carrier conducts, the coefficient depends on how the relaxation time changes with energy, and not on its length. The second set of values has scattering in proportion to the density of states, which in doped crystals missed measurements by more, nearly always falling short, and sometimes had the wrong sign. Among undoped semimetals it had the measured sign in CoSi, NbP, NbAs, TaAs and ScAs, but on r²SCAN's bands not in Fe₂VAl.", "Doping only moves the Fermi level in the static crystal's bands, which is crude at 10²¹ per cm³. Phonon drag and polarons are left out, and whether the crystal can be so doped or so heated isn't calculated."], "caution": "Some of these results are doubtful; see the notes after them.", "structure": {"cell": {"a": 4.206, "b": 4.85, "c": 19.185}, "sites": [["Sr", "2a", 0, 0, 0], ["Sr", "4j", 0.5, 0, 0.1848], ["Al", "4i", 0, 0, 0.4331], ["Si", "4j", 0.5, 0, 0.3612]], "relaxed_in": "r²SCAN", "starting_structure": "a measured one from the Crystallography Open Database"}, "values": {"net_doping_per_cm3": [1e+18, 1e+19, 1e+20, 1e+21], "seebeck_coefficient_microvolt_per_K": {"300 K": [-2, -1, -1, -1], "600 K": [-4, -4, -4, -2], "900 K": [-7, -7, -6, -4]}, "seebeck_coefficient_with_scattering_by_density_of_states_microvolt_per_K": {"300 K": [-11, -11, -10, -2], "600 K": [-6, -6, -7, -2], "900 K": [0, 0, -1, 2]}, "seebeck_coefficient_by_axis_microvolt_per_K": {"a": {"300 K": [-9, -9, -8, -6], "600 K": [-17, -17, -17, -11], "900 K": [-24, -24, -23, -17]}, "b": {"300 K": [9, 9, 9, 8], "600 K": [14, 14, 15, 15], "900 K": [17, 17, 18, 19]}, "c": {"300 K": [-11, -11, -11, -12], "600 K": [-27, -27, -26, -24], "900 K": [-43, -43, -43, -45]}}, "conductivity_over_relaxation_time_1e18_per_ohm_m_s": {"300 K": [120, 120, 120, 130], "600 K": [120, 120, 120, 130], "900 K": [120, 120, 120, 120]}, "conductivity_over_relaxation_time_by_axis_1e18_per_ohm_m_s": {"a": {"300 K": [200, 200, 200, 230], "600 K": [200, 200, 200, 220], "900 K": [200, 200, 200, 220]}, "b": {"300 K": [160, 160, 160, 140], "600 K": [160, 160, 160, 140], "900 K": [160, 160, 160, 140]}, "c": {"300 K": [11, 12, 12, 14], "600 K": [11, 11, 12, 14], "900 K": [11, 11, 12, 14]}}, "undoped_seebeck_coefficient_microvolt_per_K": {"300 K": -2, "600 K": -4, "900 K": -7}, "undoped_seebeck_coefficient_with_scattering_by_density_of_states_microvolt_per_K": {"300 K": -11, "600 K": -6, "900 K": 0}, "undoped_seebeck_coefficient_by_axis_microvolt_per_K": {"a": {"300 K": -9, "600 K": -17, "900 K": -24}, "b": {"300 K": 9, "600 K": 14, "900 K": 17}, "c": {"300 K": -11, "600 K": -27, "900 K": -43}}, "undoped_conductivity_over_relaxation_time_1e18_per_ohm_m_s": {"300 K": 120, "600 K": 120, "900 K": 120}, "undoped_conductivity_over_relaxation_time_by_axis_1e18_per_ohm_m_s": {"a": {"300 K": 200, "600 K": 200, "900 K": 200}, "b": {"300 K": 160, "600 K": 160, "900 K": 160}, "c": {"300 K": 11, "600 K": 11, "900 K": 11}}, "undoped_carriers_of_each_sign_per_cm3": {"300 K": 2.2e+21, "600 K": 2.1e+21, "900 K": 2.1e+21}, "fermi_level_above_the_conduction_band_bottom_eV": {"300 K": [0.78, 0.78, 0.79, 0.9], "600 K": [0.78, 0.78, 0.79, 0.9], "900 K": [0.78, 0.78, 0.79, 0.9]}, "conductivity_mass_in_electron_masses": {"300 K": [1.1, 1.1, 1.1, 1.3], "600 K": [1.1, 1.1, 1.1, 1.3], "900 K": [1.1, 1.1, 1.1, 1.3]}, "seebeck_mass_in_electron_masses": {"300 K": [0.39, 0.39, 0.37, null], "600 K": [0.43, 0.42, 0.41, 0.28], "900 K": [0.46, 0.46, 0.45, 0.43]}, "highest_power_factor_over_relaxation_time_1e10_W_per_m_K2_s": {"300 K": 0.028, "600 K": 0.21, "900 K": 0.55}, "doping_at_that_power_factor_per_cm3": {"300 K": 1e+17, "600 K": 1e+17, "900 K": 1e+17}, "seebeck_coefficient_at_that_power_factor_microvolt_per_K": {"300 K": -2, "600 K": -4, "900 K": -7}, "overlap_of_these_bands_eV": 1.6}, "ground_state": {"method": "r²SCAN", "program": "dft", "energy_above_hull_meV_per_atom": 0, "magnetic_order": "none"}, "notes_on_the_results": {"notes": ["The bands are r²SCAN's, corrected by a fit to HSE06's own levels at 51 k-points. Near the edges the fit misses a point that is left out of it by about 5 meV, on average.", "The bands have an overlap of 1.60 eV, against an overlap of 1.45 eV in r²SCAN with spin–orbit coupling. A narrow gap or an overlap can change much with the method, and these results with it.", "Within 0.3 eV of their bottom, the conduction bands have minima at the zone-boundary point k = (0.5, 0.5, 0.5) (2 valleys). Here k is in the reciprocal axes of the conventional cell. Valleys with a barrier of under 15 meV between them count as one. Where two bands cross, the interpolation can make the crossing look like a valley.", "The sums count the calculated bands' states within 1.2 eV of the band edges, with BoltzTraP2's limit on the Fermi function's argument (fd._FD_XMAX) set to 60. For the second set, our script finds the mean squared velocity at each energy in bins of 0.005 meV, on up to eight randomly shifted k-meshes.", "BoltzTraP2 interpolated the bands from 2,665 k-points that symmetry leaves distinct, and misses further points in and around the overlap by about 2 meV. The crystal's lattice planes lie up to 9.6 Å apart, so each k-point near a band edge was put on a line of 16 across the zone, at right angles to those planes. As a check, the sums were repeated with lines of half as many, and with a Fourier series that is smoother from one line to the next, and on a coarser mesh of the interpolated bands, each time with other random shifts. That changes the given tables of Seebeck coefficients and conductivities by 1% or less, with a coefficient's size taken as at least 86 μV/K and at most 500.", "If the real crystal has a gap, even HSE06 may leave it too narrow or closed, since the structure was relaxed without one, which can move the bonds that set it.", "The undoped crystal's own electrons and holes change the coefficient by 10 μV/K or more up to 10²¹ per cm³ at 300 K, up to 10²¹ at 600 K and up to 10²¹ at 900 K, and the second set's often at heavier doping and lower temperature too. Those values hang on the overlap, and on giving electrons and holes the same relaxation time.", "The undoped values hang on the overlap, and the coefficient above all on the assumption that electrons and holes have the same relaxation time.", "The highest power factor is sought among the dopings of 10¹⁷ to 10²¹ per cm³ that give the coefficient the carriers' own sign, and leave the Fermi level within 0.5 eV of the overlap. At 300, 600 and 900 K it is still rising at one of those limits. At 300, 600 and 900 K its coefficient is under 100 μV/K in size, so the carriers' own conduction of heat would leave a poor thermoelectric."]}, "run_times": {"this_property": ["r²SCAN+SOC single point with band energies, 18 runs (7 atoms, 320 k-points): from 9 s (bands at 17 k-points) to 1.9 min (bands at 231 k-points) on 16 vCPUs, summing to 13 min.", "Gaussian-process model of a hybrid's correction to the bands, 3 runs: 1 to 2 s each on 4 vCPUs (AMD EPYC), summing to 5 s.", "HSE06+SOC single point with band energies, 2 runs (7 atoms, 64 k-points, light settings): 6.8 min (bands at 15 k-points) and 7.2 min (bands at 19 k-points) on 16 vCPUs (AMD EPYC).", "BoltzTraP2, band interpolation and Boltzmann transport, 4 runs (7 atoms, 10 bands): from 82 s (1,802 irreducible k-points) to 2.5 min (2,665 irreducible k-points) on 4 vCPUs (AMD EPYC), summing to 7.5 min.", "BoltzTraP2, band interpolation and search for valleys (7 atoms, 10 bands, 824 irreducible k-points): 22 s on 4 vCPUs (AMD EPYC).", "Together these used 7.6 vCPU-hours."]}}